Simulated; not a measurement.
{"formula": "Ba(PF6)Cl", "space_group": "R3m", "property": "effective masses", "method": {"name": "r²SCAN without spin–orbit coupling or phonons, as the bare bands' conductivity masses, averaged over each edge's carriers at 300 K", "program": "The DFT code and BoltzTraP2 26.3.1", "known_error": "We have no test on bands as narrow as its holes', whose masses depend strongly on the functional, and whose real carriers often hop as small polarons, while in our tests the electrons' masses of 12 semiconductors were 8% off HSE06's."}, "notes": ["A carrier's mass is the harmonic mean over directions.", "The distance to the next band is the least at one k-point, among the states within 0.1 eV of the edge.", "A density-of-states mass gives the effective density of states at 300 K, and can lie under the conductivity mass where a band isn't parabolic.", "Values are capped at 50 mₑ. A heavier mass is only rough, and the interpolation's noise can make it far too light.", "The remaining notes are on the crystal's structure and ground state.", "The gap of a halide in r²SCAN is typically 25 to 35% too narrow, by our tests."], "structure": {"cell": {"a": 5.358, "c": 19.554}, "sites": [["Ba", "3a", 0, 0, 0], ["P", "3a", 0, 0, 0.1788], ["Cl", "3a", 0, 0, 0.676], ["F", "9b", 0.1415, 0.8585, 0.131], ["F", "9b", 0.1914, 0.8086, 0.8937]], "relaxed_in": "r²SCAN", "starting_structure": "a calculated one from the Alexandria database"}, "values": {"electron_mass_mₑ": 0.6, "electron_masses_by_direction_mₑ": {"in the ab plane": 0.49, "along c": 1.1}, "electron_density_of_states_mass_mₑ": 0.64, "effective_density_of_conduction_states_at_300_K_per_cm3": 1.3e+19, "conduction_bottom_at": "Γ", "distance_to_the_next_conduction_band_eV": 1.03, "hole_mass_mₑ": "over 50", "hole_masses_by_direction_mₑ": {"in the ab plane": "over 50", "along c": "over 50"}, "hole_density_of_states_mass_mₑ": 33, "effective_density_of_valence_states_at_300_K_per_cm3": 4.8e+21, "valence_top_at": "Γ", "distance_to_the_next_valence_band_eV": 0.28}, "ground_state": {"method": "r²SCAN", "program": "dft", "energy_above_hull_meV_per_atom": 5, "magnetic_order": "none"}, "notes_on_the_results": {"notes": ["Holes, whose edge lies at Γ: 130 mₑ in the ab plane and 56 along c, with a harmonic mean of 90. Their density-of-states mass, with all bands and valleys, is 33.4 mₑ. At the edge's own wavevector, the next band lies 0.64 eV lower. Among the states within 0.1 eV of the edge, that vertical distance falls to about 0.28 eV.", "The remaining notes are on the crystal's structure and ground state.", "The crystal's relaxation began in space group P1 with 9 atoms in the primitive cell, and ended within 0.03 Å of the higher symmetry of space group R3m."]}, "run_times": {"this_property": ["r²SCAN single point with band energies, 5 runs (9 atoms, 80 k-points): from 9 s to 22 s (both of those: bands at 320 k-points) on 16 vCPUs, summing to 75 s.", "BoltzTraP2, band interpolation and Boltzmann transport (9 atoms, 3 bands, 712 irreducible k-points): 10 s on 4 vCPUs (AMD EPYC).", "Together these used 21 vCPU-minutes."]}}